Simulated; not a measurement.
{"formula": "Ca2Rh", "space_group": "Fm-3m", "property": "phonon-limited electrical resistivity", "method": {"name": "An attempt at harmonic phonons and their coupling to the electrons by linear response in r²SCAN, without spin–orbit coupling, and then at the Boltzmann equation, whose result our own script scales to the converged plasma energy", "program": "dft", "known_error": "In our tests, several metals that have been made had an imaginary phonon in PBEsol, and of the 48 that didn't, three had one in r²SCAN."}, "notes": ["The DFT code relaxed the crystal again in r²SCAN, where its volume is the same. Linear response gave its harmonic phonons and their coupling to the electrons, on a mesh that stands for a supercell 15 Å wide. The electrons' smearing of 0.4 eV, with which the phonons were calculated, can hide a weak charge-density wave. For the sums over the Fermi surface, the phonons and their coupling were interpolated onto a much denser mesh.", "The remaining notes are on the crystal's structure and ground state.", "A real form can lie above another if it is made at high pressure or temperature. DFT can also misrank two forms, as r²SCAN puts rutile above anatase, and hcp Co above bcc."], "caution": "Some of these results are doubtful; see the notes after them.", "values": {"resistivity_300K_microohm_cm": null}, "structure": {"cell": {"a": 6.878}, "sites": [["Ca", "8c", 0.25, 0.25, 0.25], ["Rh", "4a", 0, 0, 0]], "relaxed_in": "r²SCAN", "starting_structure": "a calculated one from the Materials Project"}, "ground_state": {"method": "r²SCAN", "program": "dft", "energy_above_hull_meV_per_atom": 118, "magnetic_order": "none"}, "notes_on_the_results": {"notes": ["No value is given. Its phonons are real at the calculated wavevectors but come out imaginary between them, as they do in a crystal that is nearly unstable, or on a mesh that is too coarse. One such is 0.1i meV, which may be a real instability or the interpolation's fault. There were 5 runs, in which the phonons' mesh, the k-points and the Fermi surface's mesh stood for supercells of the following widths. At 15, 44 and 117 Å, the softest phonons depended much on their interpolation, and λ was 0.37. At 19, 39 and 136 Å, a calculated phonon was imaginary, at 0.8i meV. At 19, 58 and 136 Å, some phonons came out imaginary between the calculated wavevectors. At 24, 73 and 136 Å, the same happened. At 29, 58 and 136 Å, the same happened. No larger mesh was tried, by our limits on a calculation's memory and time. The last run that gave numbers is the one at 15, 44 and 117 Å.", "The run's numbers follow all the same. They may be far off.", "By the Boltzmann equation, phonons give a perfect crystal 23.7 μΩ cm at 300 K.", "Carriers, in r²SCAN: a plasma energy of 3.81 eV, 0.86 states per eV per atom at the Fermi level, and a root mean square speed of 0.42 × 10⁶ m/s.", "Scattering: λ = 0.37, and λ_tr = 0.30 with each collision counted by how much it turns the current. Half of λ_tr comes from phonons under 8.8 meV. The lifetime, by Drude's formula, is 14.2 fs.", "In μΩ cm, the resistivity is 1207 λ_tr over the square of the plasma energy in eV, times 0.98 for how fully 300 K excites the phonons, and times 0.97 for the rest: the current favours the states that scatter least, and the bands change within kT of the Fermi level. With only the temperature and the phonons' excitation changed, as in Ziman's formula, it rises by 0.347% per K at 300 K, and falls to 4.80 μΩ cm at 77 K, where that formula errs high. Half of the resistivity at 77 K comes from phonons under 7.6 meV.", "The mean free path, weighted by the current, is 6.65 nm. A square wire 8 nm wide along an edge of the cubic cell would have 34.8 μΩ cm, if its walls scatter every electron diffusely. Wires in other directions may differ: in our two tests on cubic metals, they gave up to 7% more in NiAl, and about twice as much in ReO₃.", "By Drude's formula, the resistivity is scaled from the plasma energy on the Fermi surface's mesh to the converged one. The mean free path isn't scaled, and its change with the mesh isn't given. With an eighth of the points on the mesh for the Fermi surface, the resistivity comes out 6% higher, and the wire's differs by 3%. That is usually mostly the coarser mesh's own error, and no error bar. The full mesh's density of states is within 3% of the converged one. These numbers are from the run at 15, 44 and 117 Å. Correcting the interpolated phonons on a finer mesh of k-points moves λ by an estimated 23%, so it is rougher than usual.", "The remaining notes are on the crystal's structure and ground state.", "Another structure of this formula, one from Alexandria in space group I4/mcm, lies 101 meV per atom below the crystal."]}, "run_times": {"this_property": ["r²SCAN single point (3 atoms, 5×5×5 k-mesh): 5 s on 4 vCPUs (AMD EPYC).", "r²SCAN relaxation, 2 runs (3 atoms, 2 steps): 7 s (8×8×8 k-mesh) and 11 s (14×14×14 k-mesh) on 4 vCPUs (AMD EPYC).", "r²SCAN DFPT electron–phonon coupling with its ground state, Boltzmann resistivity and Eliashberg equations (3 atoms, 9×9×9 k-mesh, 3×3×3 q-mesh, 24×24×24 fine k- and q-mesh): 2.0 min on 16 vCPUs (AMD EPYC).", "r²SCAN DFPT electron–phonon coupling with its ground state, Boltzmann resistivity and Eliashberg equations, completed despite an imaginary phonon (3 atoms, 8×8×8 k-mesh, 4×4×4 q-mesh, 28×28×28 fine k- and q-mesh): 2.4 min on 16 vCPUs (AMD EPYC).", "r²SCAN DFPT electron–phonon coupling with its ground state, Boltzmann resistivity and Eliashberg equations, completed despite an imaginary phonon, 3 runs (3 atoms, 28×28×28 fine k- and q-mesh): from 1.8 min (12×12×12 k-mesh, 4×4×4 q-mesh) to 3.4 min (15×15×15 k-mesh, 5×5×5 q-mesh) on 60 vCPUs (Intel Xeon), summing to 8.4 min.", "Together these used 9.6 vCPU-hours."]}}